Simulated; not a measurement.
{"title": "On HfF₄(100) with one added HfF₄ unit, one Hf atom takes 2 I in exchange for the surface's halide", "sort": "ligand exchange", "process": "A model of a step in thermal atomic layer etching. Materials and reagents are varied systematically, so this pair needn't be a known or workable etch.", "surface": "HfF₄(100) with one added HfF₄ unit. The reacting atom is the added Hf. As prepared it has 6 F as neighbours, of which 2 F are terminal. But the starting surface here is a rebuilt form that a search found, 0.09 eV below the prepared one in r²SCAN+rVV10, in which the Hf atom has 6 F as neighbours.", "notation": "Each energy is that of its equation's right side less the left, so it's negative where energy is released. What isn't in square brackets is a gas.", "series": [{"series": "On fluorides and fluorinated surfaces, a metal atom takes 2 I in exchange for the surface's halide", "what_changes": "the surface", "here": "HfF₄(100) with one added HfF₄ unit"}, {"series": "On surfaces of HfF₄, a metal atom takes 2 I in exchange for the surface's halide", "what_changes": "the face or the site", "here": "HfF₄(100) with one added HfF₄ unit"}, {"series": "On HfF₄(100) with one added HfF₄ unit, one Hf atom takes 2 of an anionic ligand in exchange for the surface's halide", "what_changes": "the ligand", "here": "I"}, {"series": "On HfF₄(100) with one added HfF₄ unit, one Hf atom takes one I after another", "what_changes": "their number", "here": 2}], "method": {"slab": "The slab was cut from the crystal, at r²SCAN+rVV10's lattice, as a stoichiometric and nonpolar one whose ending the learned potential PET-MAD chose. Both its sides were relaxed in r²SCAN+rVV10 before its lowest atoms were held. One formula unit was then put on top, in the lowest place that the potential found, as a model of a rough surface. A search with that potential then led to a lower form of its top, which DFT confirmed and relaxed. For this record DFT relaxed all but the 54 held atoms of the slab's 165 (Hf₃₃F₁₃₂), in a periodic cell of 12.51 by 12.51 Å at 104° (1.52 nm²) that is 35 Å high.", "dft": "Plane-wave PAW DFT in our DFT code, with a cutoff of 570 eV (around which the plane waves fade out), the Γ point alone, Gaussian smearing of 0.02 eV and a dipole correction. Each gas is one molecule in a box, at the same cutoff. Structures were converged on r²SCAN+rVV10's own forces, to 0.03 eV/Å unless a doubt says otherwise, by our optimiser, in which a learned potential only chooses the next point. Each energy is then a single point with a search for lower electronic states, magnetic ones included. The values in HSE06-D3(BJ), rev-vdW-DF2, RPBE and ωB97M-V are such single points on r²SCAN+rVV10's structures, and not those methods' own minima or saddles. RPBE has no dispersion term, so can put a state that dispersion binds, as it does a large adsorbed molecule, far too high.", "search": "Each changed surface was searched with the potential PET-MAD-S 1.6, learned from r²SCAN without spin, with D3(BJ) added, in 144 to 480 relaxations from random starts, short hot dynamics, ligands placed anew and hops of anions. Only forms in which every ligand is whole and bonded to the reacting atom, and no other metal atom has moved by over 1.6 Å, were counted. Those counts include a deeper search, from new starts and with more moves of anions, for the surface with 2 I on its Hf atom and 2 F fewer and the surface without its Hf atom and 4 F. The vacancy was also searched without the limit on moves, which gained 0.1 eV at most. More starts were then made from these states' forms and their relatives' (with other ligands, or more or fewer, on this slab or a like one), and most were first relaxed and ranked with a second learned potential. Such a start led DFT to the given form of [the starting surface], [the surface with 1 I on its Hf atom and 1 F fewer] and [the surface with 2 I on its Hf atom and 2 F fewer]. This record's counts and times leave out that ranking, and the starts that weren't kept. Molecules' shapes and spins were searched with the learned potential OrbMol-v2. DFT relaxed the lowest one or few of each, and its own lowest is given. A lower form may exist.", "crystal": "The bulk crystal is HfF₄ in the space group C2/c, relaxed in r²SCAN+rVV10, with a 3×3×4 mesh of k-points."}, "known_errors": ["This sort missed our check against the temperatures at which chlorosilanes and TiCl₄ begin to etch fluoride powders, which tests only an order. Over 17 cases, the energy of an atom's whole removal from one flat face in r²SCAN+rVV10 put 28 of 38 like pairs (74%) in the measured order, where the mark was 75% and chance gives 50%. Those cases rest on seven slabs, and no other ligand or sort of surface was tested.", "A search with twice the effort and another seed led DFT to a form of one of the changed surfaces over 0.1 eV lower in 11 of 46 repeated cases (by up to 1.33 eV). Those repeats were made without any deeper search. On halides, slabs with 1.5 to 2.1 times the atoms changed 12 cases' energies by 0.076 eV on average (2.1% of their mean size), and by at most 0.22. VASP, on the same structures and where it found the same total moments, changed 26 cases' energies by 0.035 eV on average (1.3% of their mean size), and by at most 0.18. A finer k-mesh changed 24 cases' energies by 0.007 eV on average (0.2% of their mean size), and by at most 0.08.", "With two or more ligands on the atom, one search alone can miss a far lower form. ", "Molecules and crystals passed our check of the changes between like cases, against measured or tabulated enthalpies, which include the vibrations that these energies lack. r²SCAN+rVV10's mean errors, with their shares of the enthalpies' mean size, were 0.17 eV (5%) for 19 sublimations of halides, 0.10 eV (9%) for 13 gaseous dimers and adducts, 0.31 eV (33%) for 9 gas reactions that each exchange two to four F for Cl (half of it from InF₃ alone) and 0.33 eV (35%) for 4 reactions that form gaseous acetylacetonates. In the first two groups its values mostly lie above the enthalpies. On r²SCAN+rVV10's structures the four shares were 4, 8, 50 and 52% in HSE06-D3(BJ); 11, 10, 39 and 46% in rev-vdW-DF2; 43, 42, 41 and 53% in RPBE; 4, 5, 35 and 24% in ωB97M-V.", "Energies are electronic ones, extrapolated to no smearing, with no zero-point, thermal or entropy terms and no spin–orbit coupling. They hold for this slab and coverage, and the slab's size wasn't varied for this case.", "These are differences between minima. No barrier was calculated, nor any decomposition of the ligands, and each gas is the one written molecule, though some would condense or form larger ones."], "values": [{"quantity": "energy to take up the last ligand from its acid", "definition": "[the surface with 1 I on its Hf atom and 1 F fewer] + HI → [the surface with 2 I on its Hf atom and 2 F fewer] + HF", "eV": {"r²SCAN+rVV10": 0.39, "HSE06-D3(BJ)": 0.22, "rev-vdW-DF2": 0.41, "RPBE": 0.48, "ωB97M-V": 0.39}, "agreement": "The 4 methods with dispersion agree on the sign, and span 0.19 eV, or 49% of r²SCAN+rVV10's value. RPBE, without dispersion, has the same sign as r²SCAN+rVV10."}, {"quantity": "energy for the atom to leave with its ligands", "definition": "[the surface with 2 I on its Hf atom and 2 F fewer] → [the surface without its Hf atom and 4 F] + HfF₂I₂", "eV": {"r²SCAN+rVV10": 2.13, "HSE06-D3(BJ)": 1.77, "rev-vdW-DF2": 1.32, "RPBE": -0.83, "ωB97M-V": 2.23}, "agreement": "The 4 methods with dispersion agree on the sign, and span 0.91 eV, or 43% of r²SCAN+rVV10's value. RPBE, without dispersion, has the opposite sign to r²SCAN+rVV10."}, {"quantity": "energy for the atom to leave as its plain halide", "definition": "[the starting surface] → [the surface without its Hf atom and 4 F] + HfF₄", "eV": {"r²SCAN+rVV10": 2.21, "HSE06-D3(BJ)": 1.61, "rev-vdW-DF2": 1.27, "RPBE": -0.78, "ωB97M-V": 2.27}, "agreement": "The 4 methods with dispersion agree on the sign, and span 1.00 eV, or 45% of r²SCAN+rVV10's value. RPBE, without dispersion, has the opposite sign to r²SCAN+rVV10."}, {"quantity": "energy of the whole removal from this site", "definition": "[the starting surface] + 2 HI → [the surface without its Hf atom and 4 F] + HfF₂I₂ + 2 HF", "eV": {"r²SCAN+rVV10": 2.85, "HSE06-D3(BJ)": 2.05, "rev-vdW-DF2": 1.99, "RPBE": -0.07, "ωB97M-V": 2.93}, "agreement": "The 4 methods with dispersion agree on the sign, and span 0.94 eV, or 33% of r²SCAN+rVV10's value. RPBE, without dispersion, has the opposite sign to r²SCAN+rVV10."}, {"quantity": "energy of the whole removal from the bulk crystal", "definition": "[one Hf atom's share of the bulk crystal] + 2 HI → HfF₂I₂ + 2 HF", "eV": {"r²SCAN+rVV10": 3.37, "HSE06-D3(BJ)": 2.83, "rev-vdW-DF2": 2.7, "RPBE": 1.2, "ωB97M-V": 3.43}, "agreement": "The 4 methods with dispersion agree on the sign, and span 0.73 eV, or 22% of r²SCAN+rVV10's value. RPBE, without dispersion, has the same sign as r²SCAN+rVV10."}, {"quantity": "energy to take up the last ligand from another reagent", "definition": "[the surface with 1 I on its Hf atom and 1 F fewer] + SiI₄ → [the surface with 2 I on its Hf atom and 2 F fewer] + SiFI₃", "eV": {"r²SCAN+rVV10": -0.18, "HSE06-D3(BJ)": -0.15, "rev-vdW-DF2": -0.09, "RPBE": 0.0, "ωB97M-V": -0.18}, "agreement": "The 4 methods with dispersion agree on the sign, and span 0.09 eV, or 50% of r²SCAN+rVV10's value."}, {"quantity": "energy of the whole removal from this site by that reagent", "definition": "[the starting surface] + 2 SiI₄ → [the surface without its Hf atom and 4 F] + HfF₂I₂ + 2 SiFI₃", "eV": {"r²SCAN+rVV10": 1.71, "HSE06-D3(BJ)": 1.3, "rev-vdW-DF2": 0.99, "RPBE": -1.03, "ωB97M-V": 1.78}, "agreement": "The 4 methods with dispersion agree on the sign, and span 0.79 eV, or 46% of r²SCAN+rVV10's value. RPBE, without dispersion, has the opposite sign to r²SCAN+rVV10."}], "notes": ["HSE06-D3(BJ), rev-vdW-DF2 and above all RPBE put the prepared surface below the rebuilt one, which shifts their values wherever only one side is rebuilt.", "With 1 I, 1 of the surface's own F has gone to a new site, and that state's energy includes this, on which the methods can differ much.", "With 2 I, 1 of the surface's own F has gone to a new site, and that state's energy includes this, on which the methods can differ much."], "states": {"about": "All of these are r²SCAN+rVV10's, unless a key names another method. An atom's number is its place in the cell, and a bonded neighbour is any atom within about 1.3 times the sum of the covalent radii. A slab's gap and edges are those of the whole thin slab at its k-points, surface states and underside included, so they aren't the material's own. Where a molecule has no bound empty level, its LUMO is a state of its box. The dipole is the whole cell's, and is positive where its positive end is on top. Numbers differ from state to state. Positions are those of the reacting atom, its ligands and their bonded neighbours, or of the atoms around a vacancy, with the vacuum along +z.", "each": [{"state": "the starting surface", "formula": "Hf₃₃F₁₃₂", "other_starts_relaxed_by_dft_lie_higher_by_eV": [0.09], "bonded_neighbours_Å": {"Hf161": "F165 1.88, F150 1.98, F163 2.03, F162 2.05, F144 2.06, F164 2.07"}, "bonds_that_tie_it_to_the_surface_Å": {"Hf161": [1.98, 2.03, 2.05, 2.06, 2.07]}, "bader_charges_e": {"Hf161": 2.91}, "gap_eV": {"r²SCAN+rVV10": 5.83, "HSE06-D3(BJ)": 7.43}, "band_edges_from_the_vacuum_eV": {"r²SCAN+rVV10": {"highest_filled": -10.15, "lowest_empty": -4.32}, "HSE06-D3(BJ)": {"highest_filled": -11.32, "lowest_empty": -3.89}}, "dipole_e_Å": 0.37, "positions_Å": "F144 2.66 -0.51 17.29; F150 2.11 -2.61 18.68; Hf161 2.89 -0.89 19.29; F162 3.44 1.08 19.09; F163 0.98 -0.21 19.30; F164 4.79 -1.47 18.71; F165 3.14 -1.11 21.14"}, {"state": "the surface with 1 I on its Hf atom and 1 F fewer", "formula": "Hf₃₃IF₁₃₁", "other_starts_relaxed_by_dft_lie_higher_by_eV": [0.16, 0.19, 0.38, 0.41], "bonded_neighbours_Å": {"Hf161": "F162 1.87, F164 1.97, F163 2.03, F150 2.05, F144 2.09, I165 2.95"}, "bonds_that_tie_it_to_the_surface_Å": {"Hf161": [1.97, 2.03, 2.05, 2.09]}, "ligands'_bonds_to_metal_atoms_Å": ["I: I165–Hf32 3.04, I165–Hf161 2.95"], "rise_from_its_starting_place_Å": 0.22, "bader_charges_e": {"Hf161": 2.8, "I165": -0.5}, "gap_eV": {"r²SCAN+rVV10": 3.59, "HSE06-D3(BJ)": 4.49}, "dipole_e_Å": 0.33}, {"state": "the surface with 2 I on its Hf atom and 2 F fewer", "formula": "Hf₃₃I₂F₁₃₀", "other_starts_relaxed_by_dft_lie_higher_by_eV": [0.16, 0.23, 0.26, 0.43], "bonded_neighbours_Å": {"Hf160": "F163 1.96, F162 2.03, F149 2.04, F144 2.08, I164 2.68, I165 2.95"}, "bonds_that_tie_it_to_the_surface_Å": {"Hf160": [1.96, 2.03, 2.04, 2.08]}, "ligands'_bonds_to_metal_atoms_Å": ["I: I164–Hf160 2.68", "I: I165–Hf32 3.02, I165–Hf160 2.95"], "rise_from_its_starting_place_Å": 0.24, "bader_charges_e": {"Hf160": 2.63, "I164": -0.5, "I165": -0.5, "sum over the ligands": -1.0}, "gap_eV": {"r²SCAN+rVV10": 3.44, "HSE06-D3(BJ)": 4.3}, "band_edges_from_the_vacuum_eV": {"r²SCAN+rVV10": {"highest_filled": -7.65, "lowest_empty": -4.21}, "HSE06-D3(BJ)": {"highest_filled": -8.07, "lowest_empty": -3.77}}, "dipole_e_Å": 0.47, "positions_Å": "Hf32 2.20 -3.99 16.95; F144 3.28 0.81 18.80; F149 2.11 -1.96 17.82; Hf160 2.77 -1.07 19.53; F162 0.94 -0.22 19.30; F163 4.56 -1.33 18.77; I164 3.12 -0.63 22.15; I165 2.43 -3.96 19.97"}, {"state": "HI", "formula": "HI", "bonded_neighbours_Å": {"H1": "I2 1.61"}, "bader_charges_e": {"H1": -0.06, "I2": 0.06}}, {"state": "HF", "formula": "HF", "bonded_neighbours_Å": {"H1": "F2 0.92"}, "bader_charges_e": {"H1": 0.72, "F2": -0.72}}, {"state": "the surface without its Hf atom and 4 F", "formula": "Hf₃₂F₁₂₈", "other_starts_relaxed_by_dft_lie_higher_by_eV": [0.29], "bonded_neighbours_Å": {"F144": "Hf24 1.88", "F149": "Hf32 1.87", "F160": "Hf29 1.87", "Hf24": "F144 1.88, F145 1.91, F123 2.11, F118 2.12, F132 2.16, F117 2.19, F133 2.23", "Hf25": "F143 1.87, F133 2.01, F119 2.02, F110 2.02, F124 2.04, F116 2.11", "Hf32": "F149 1.87, F111 2.06, F138 2.06, F135 2.07, F115 2.09, F140 2.13, F137 2.18", "Hf27": "8 F at 2.06 to 2.13"}, "gap_eV": {"r²SCAN+rVV10": 6.04, "HSE06-D3(BJ)": 7.61}, "dipole_e_Å": 0.0, "positions_Å": "Hf24 2.93 2.69 17.87; Hf25 -0.49 0.46 17.83; Hf27 2.47 -0.37 15.09; Hf32 2.19 -4.04 16.97; F144 3.65 1.93 19.43; F149 2.15 -3.84 18.83; F160 5.85 -2.02 18.85"}, {"state": "HfF₂I₂", "formula": "HfI₂F₂", "bonded_neighbours_Å": {"Hf1": "F3 1.87, F2 1.87, I5 2.68, I4 2.68"}, "bader_charges_e": {"Hf1": 2.42, "F2": -0.68, "F3": -0.68, "I4": -0.54, "I5": -0.54}, "homo_lumo_gap_eV": {"r²SCAN+rVV10": 4.59, "HSE06-D3(BJ)": 5.25}, "positions_Å": "Hf1 7.78 8.17 7.57; F2 8.63 9.60 6.71; F3 6.63 7.38 6.34; I4 6.36 9.11 9.64; I5 9.62 6.38 8.35"}, {"state": "HfF₄", "formula": "HfF₄", "bonded_neighbours_Å": {"Hf1": "F5 1.89, F2 1.89, F4 1.89, F3 1.89"}, "bader_charges_e": {"Hf1": 2.78, "F5": -0.69}}, {"state": "SiI₄", "formula": "SiI₄", "bonded_neighbours_Å": {"Si1": "I5 2.44, I3 2.44, I2 2.44, I4 2.44"}, "bader_charges_e": {"Si1": 2.04, "I5": -0.51}}, {"state": "SiFI₃", "formula": "SiI₃F", "bonded_neighbours_Å": {"Si1": "F2 1.58, I5 2.42, I3 2.42, I4 2.42"}, "bader_charges_e": {"Si1": 2.5, "F2": -0.87, "I5": -0.54}}]}, "run_times": ["r²SCAN+rVV10 relaxation in our DFT code, with the learned potential PET-MAD choosing the steps, 16 runs (160 to 165 atoms): 95 to 240 s each on 16 vCPUs (AMD EPYC, AMD EPYC 9755, Intel Xeon).", "r²SCAN+rVV10 single point in our DFT code, with a search for lower electronic states, 16 runs (160 to 165 atoms): 184 to 480 s each on 16 vCPUs (AMD EPYC, AMD EPYC 9755, Intel Xeon, Intel Xeon 6975P-C, Intel Xeon Platinum 8488C).", "search for low forms with the learned potential PET-MAD and D3(BJ), 7 runs (160 to 165 atoms): 2,063 to 6,063 s each on 16 vCPUs (AMD EPYC, Intel Xeon).", "search for low forms with the learned potential PET-MAD and D3(BJ) (165 atoms): 3,298 s on 32 vCPUs (AMD EPYC).", "rev-vdW-DF2 single point in our DFT code, with a search for lower electronic states, 5 runs (160 to 165 atoms): 113 to 233 s each on 16 vCPUs (AMD EPYC, AMD EPYC 9755, Intel Xeon).", "RPBE single point in our DFT code, with a search for lower electronic states, 5 runs (160 to 165 atoms): 76 to 244 s each on 16 vCPUs (AMD EPYC, AMD EPYC 9755).", "HSE06-D3(BJ) single point in our DFT code, with a search for lower electronic states, 3 runs (165 atoms): 26 to 43 s each on one H100.", "ωB97M-V single point in our DFT code, with a search for lower electronic states, 3 runs (165 atoms): 86 to 97 s each on one H100.", "search for a molecule's low forms with the learned potential OrbMol-v2, 6 runs (2 to 5 atoms): 9 to 16 s each on 8 vCPUs (AMD EPYC, Intel Xeon).", "r²SCAN+rVV10 relaxation of a molecule in our DFT code, with the learned potential OrbMol-v2 choosing the steps, 6 runs (2 to 5 atoms): 12 to 27 s each on 16 vCPUs (AMD EPYC).", "r²SCAN+rVV10 single point of a molecule in our DFT code, with a search for lower electronic states, 6 runs (2 to 5 atoms): 32 to 74 s each on 8 vCPUs (AMD EPYC).", "rev-vdW-DF2 single point of a molecule in our DFT code, with a search for lower electronic states, 6 runs (2 to 5 atoms): 18 to 40 s each on 8 vCPUs (AMD EPYC).", "RPBE single point of a molecule in our DFT code, with a search for lower electronic states, 6 runs (2 to 5 atoms): 9 to 23 s each on 8 vCPUs (AMD EPYC).", "HSE06-D3(BJ) single point of a molecule in our DFT code, with a search for lower electronic states, 2 runs (2 atoms): 19 to 23 s each on 8 vCPUs (AMD EPYC).", "ωB97M-V single point of a molecule in our DFT code, with a search for lower electronic states, 2 runs (2 atoms): 66 to 90 s each on 8 vCPUs (AMD EPYC).", "HSE06-D3(BJ) single point in our DFT code, with a search for lower electronic states, 2 runs (160 atoms): 26 to 27 s each on one H200.", "ωB97M-V single point in our DFT code, with a search for lower electronic states, 2 runs (160 atoms): 71 to 72 s each on one H200.", "HSE06-D3(BJ) single point of a molecule in our DFT code, with a search for lower electronic states, 4 runs (5 atoms): 11 to 17 s each on one H200.", "ωB97M-V single point of a molecule in our DFT code, with a search for lower electronic states, 3 runs (5 atoms): 18 to 22 s each on one H200.", "ωB97M-V single point of a molecule in our DFT code, with a search for lower electronic states (5 atoms): 17 s on one H100.", "r²SCAN+rVV10 single point of the bulk crystal in our DFT code, with a search for lower electronic states (30 atoms): 32 s on 16 vCPUs (AMD EPYC).", "rev-vdW-DF2 single point of the bulk crystal in our DFT code, with a search for lower electronic states (30 atoms): 13 s on 16 vCPUs (AMD EPYC).", "RPBE single point of the bulk crystal in our DFT code, with a search for lower electronic states (30 atoms): 12 s on 16 vCPUs (AMD EPYC).", "HSE06-D3(BJ) single point of the bulk crystal in our DFT code, with a search for lower electronic states (30 atoms): 26 s on one H200.", "ωB97M-V single point of the bulk crystal in our DFT code, with a search for lower electronic states (30 atoms): 43 s on one H200."]}